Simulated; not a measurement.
{"formula": "ZrSe5", "space_group": "Cmcm", "property": "a calculation that gave no result", "of": {"calculation": "the study of a defect", "settings": {"put": "vacancy", "on": "Zr", "light": true}}, "method": {"name": "the study of a defect, for the crystal as relaxed in r²SCAN+rVV10", "program": "dft"}, "caution": "The crystal's structure or ground state is in some doubt; see the notes after the results.", "structure": {"cell": {"a": 3.705, "b": 13.807, "c": 12.355}, "sites": [["Zr", "4c", 0, 0.1762, 0.25], ["Se", "4c", 0, 0.8222, 0.25], ["Se", "8f", 0, 0.2825, 0.0601], ["Se", "8f", 0, 0.441, 0.6541]], "relaxed_in": "r²SCAN+rVV10", "starting_structure": "a calculated one, made by putting other elements into a structure from the Materials Project or the Crystallography Open Database and relaxing it with the learned potential PET-OMat"}, "ground_state": {"method": "r²SCAN+rVV10", "program": "dft", "energy_above_hull_meV_per_atom": 37, "magnetic_order": "none"}, "notes_on_the_results": {"notes": ["The crystal has no gap in HSE06, so its defects have no levels.", "The remaining notes are on the crystal's structure and ground state.", "The ground state's bands, in r²SCAN+rVV10, touch or overlap only slightly, and that functional can close a real gap."]}, "run_times": {"this_calculation": ["r²SCAN single point, 2 runs (12 atoms): 12 s (40 k-points) and 23 s (180 k-points) on 4 vCPUs (AMD EPYC).", "r²SCAN single point with band energies, 4 runs (12 atoms, 80 k-points): from 10 s (bands at 74 k-points) to 29 s (bands at 443 k-points) on 16 vCPUs (AMD EPYC), summing to 67 s.", "r²SCAN single point with band energies, 3 runs (12 atoms, 80 k-points): from 18 s (bands at 29 k-points) to 22 s (bands at 43 k-points) on 4 vCPUs (AMD EPYC), summing to 60 s.", "HSE06 single point with band energies, 2 runs (12 atoms, 81 k-points): 5.3 min (bands at 5 k-points) and 8.2 min (bands at 13 k-points) on 16 vCPUs (AMD EPYC).", "Together these used 4.0 vCPU-hours."]}}